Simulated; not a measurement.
{"formula": "Sr3Al2As4", "space_group": "C2/c", "property": "barrier to an ion's migration", "of": {"ion": "Sr", "charge": 2, "mechanism": "vacancy", "path": "the easiest"}, "method": {"name": "HSE06 in a supercell, on paths from nudged elastic bands in the learned potential PET-MAD", "program": "The DFT code, with UPET 0.3.1 and ASE 3.30 for the paths", "known_error": "In our tests on 21 barriers of charged defects in insulators, nearly all of them vacancies, HSE06 missed the measured one by 0.16 eV on average and was too low in 17, where r²SCAN missed by 0.13 eV."}, "notes": ["The barrier is the least energy, above the lowest form of one isolated vacancy, at which the hops that were found join into an endless path. The energy to make the vacancy, its binding to other defects, and zero-point motion are left out.", "The potential's own figures and the size corrections come from structures that the learned potential PET-MAD relaxed and DFT didn't. The potential was trained on r²SCAN, and has no notion of charge.", "Each energy has its own size correction, for the strain between the defect and its periodic copies, which the potential finds in a cell of 288 atoms.", "HSE06 samples the supercell's whole zone with one special k-point.", "An element's sites are numbered in the order in which the structure lists them.", "The search follows a limited number of forms and hops, and can miss a lower path.", "Fixed settings of the search for hops, unless a run says otherwise: BFGS relaxes the defect's forms to 0.015 eV/Å or for 150 steps, whichever comes first. Each hop is first relaxed halfway along, in up to 5 of the roomiest ways past the atoms in between. Only hops that may bear on a barrier, and a few more, get a band, by one of those ways. Another way gets one only if its middle lies below that band's top, so a lower way can be missed. A band starts with 5 to 9 images between its ends, and has springs of 1 eV/Å² and the improved tangent. FIRE moves it to 0.3 eV/Å or for 25 steps, and then, with its top image climbing and looser limits for the others, to 0.04 eV/Å or for 80 steps. A band that passes a resting place is split there. A top image that hasn't settled is then moved on its own, by BFGS. A hop is given up if its ends relax to other places, if over 0.12 eV/Å is left on its top image, or if an atom jumps over 2.2 Å between images. In a larger cell BFGS relaxes each form and saddle to 0.01 eV/Å or for 110 steps, with a saddle kept from moving along its unstable mode, or along its band if none is found. It counts as lost there if its fastest atom's distance to one of its 4 nearest neighbours changes by over 0.3 Å. Any band still running 120 minutes into the search is stopped, and so is any relaxation at 180 minutes.", "Fixed settings of the denser bands in PET-MAD: up to 12 hops that still have no saddle, and may decide the easiest path or the barrier that was asked for, get such bands from two starts, and keep the lower. Those have 7 to 35 images between their ends, whatever number the run has set, and springs of 5 eV/Å². FIRE moves them whole for up to 250 steps, and only then do their top images climb, by BFGS. They are given up 220 minutes into the search, and in this potential the search's other two limits on time are 180 minutes longer than usual.", "Fixed settings of DFT's correction of a hop: it takes up to 10 quasi-Newton steps, which start from the potential's force constants and move no atom over 0.2 Å. They end once the next is predicted to change the energy by under 0.02 eV, or 0.06 after the last that is allowed, and that change is added. A saddle whose first forces reach 0.15 eV/Å (rms) is also tested by a step off it, if any step is left. HSE06 takes its own such steps after the semilocal functional's, from that one's geometry and force constants wherever it has settled the cell.", "The remaining notes are on the crystal's structure and ground state.", "The gap in r²SCAN+rVV10 is typically 20 to 30% too narrow, by our tests."], "structure": {"cell": {"a": 13.5, "b": 10.442, "c": 6.806, "beta": 90.48}, "sites": [["Sr", "4e", 0, 0.0982, 0.25], ["Sr", "8f", 0.1221, 0.3704, 0.5381], ["Al", "8f", 0.205, 0.1234, 0.9189], ["As", "8f", 0.116, 0.3245, 0.0245], ["As", "8f", 0.159, 0.0822, 0.5741]], "relaxed_in": "r²SCAN+rVV10", "starting_structure": "a calculated one from the Materials Project"}, "values": {"barrier_eV": 0.9, "path_crosses_the_crystal": "along c", "hops_calculated_in_DFT": [{"between": "Sr2 and Sr1", "length_Å": 3.82, "saddle_above_the_lowest_form_eV": 0.85}, {"between": "Sr2 and Sr2", "length_Å": 4.4, "direction": "in the ac plane", "saddle_above_the_lowest_form_eV": 0.9}, {"between": "Sr1 and Sr1", "length_Å": 3.97, "direction": "in the bc plane", "saddle_above_the_lowest_form_eV": 1.06}], "energy_above_the_lowest_form_eV": {"Sr2": 0.0, "Sr1": 0.02}, "neighbours_of_the_moving_ion": {"at_the_limiting_saddle": "3 As at 2.90 to 3.03 Å, 1 more As at 3.48 Å and 2 Al at 3.50 to 3.78 Å", "nearest_other_atom_there": "Sr at 3.84 Å", "nearest_As_there_had_they_not_moved": "2.46 to 3.11 Å", "nearest_As_when_it_is_on_its_lattice_site": "6 at 3.06 to 3.53 Å"}, "size_correction_in_the_barrier_eV": -0.03, "by_the_learned_potential_alone": {"barrier_eV": 0.97, "energies_along_the_limiting_hop_without_size_correction_eV": [0.03, 0.22, 0.67, 0.97, 1.03, 0.97, 0.66, 0.22, 0.02], "limiting_hop_bows_by_Å": 0.8}}, "ground_state": {"method": "r²SCAN+rVV10", "program": "dft", "energy_above_hull_meV_per_atom": 0, "magnetic_order": "none"}, "notes_on_the_results": {"notes": ["The supercell has 72 atoms and repeats every 12.5 Å, with the crystal's lattice held. The vacancy is made by removing Sr²⁺, against a uniform background charge, so no polaron goes with it. The lattice is r²SCAN+rVV10's, and HSE06's own could give another barrier. Nothing is added to HSE06 for the dispersion forces that the ground state's method has. The potential has no notion of charge, so its own energies may be those of another charge.", "As the potential relaxes it, without DFT, the vacancy is lowest at Sr1. It is as low at Sr2.", "For comparison, r²SCAN+rVV10 by the DFT code puts the limiting saddle 0.94 eV above the same form of the vacancy, with the same correction for the cell's size, where HSE06 has 0.90.", "On the vacancy as r²SCAN+rVV10 had relaxed it, HSE06 found forces of 0.03 eV/Å (rms), for which the change from relaxing, under 0.02 eV, was only estimated. On the saddle as r²SCAN+rVV10 had relaxed it, HSE06 found forces of 0.04 eV/Å (rms), and took 5 steps, which moved atoms by up to 0.40 Å.", "Of 12 candidate hops, the potential has a finished band for 7. With no correction for the cell's size, it has the limiting hop's top at 1.03 eV. The lowest hops that this calculation left to the potential are one from Sr2 to Sr2, of 4.35 Å along ⟨012⟩, with its top at 1.25 eV; one from Sr2 to Sr2, of 4.31 Å, at 1.85 eV; one from Sr2 to Sr2, of 4.29 Å, at 1.91 eV. Those with no finished band include one from Sr2 to Sr1, of 5.30 Å, whose roughly relaxed middle lies at 2.67 eV.", "HSE06's barrier was sought only for the easiest path. In the semilocal functional, the easiest path takes 0.95 eV, and joining hops into one network in all three directions takes 1.93 eV, by a calculation that rests partly on structures which only the potential relaxed.", "In the supercell the potential has 1.03 eV for the saddle that limits its own easiest path, and on the same structures, with no atom moved, a second potential, PET-OMat, has 0.92 eV."]}, "run_times": {"this_property": ["HSE06 single point, 11 runs: from 21 s (18 atoms, 12 k-points) to 1.8 min (71 atoms, 1 k-point, charged cell) on 16 vCPUs, summing to 15 min.", "r²SCAN+rVV10 single point (18 atoms, 12 k-points): 12 s on 4 vCPUs (AMD EPYC).", "r²SCAN+rVV10 single point, 10 runs (71 atoms, 1 k-point, charged cell): 14 to 24 s each on 16 vCPUs, summing to 2.8 min.", "The learned potential PET-MAD, relaxations and nudged elastic bands for a vacancy's hops, then single points of the smaller cell in PET-OMat (71 atoms, at least 7 paths, minima and saddles relaxed again with 287 atoms): 5.3 min on 16 vCPUs (AMD EPYC).", "The learned potential PET-MAD, finite-difference Hessian to precondition DFT's steps, 5 runs (71 atoms): 44 to 51 s each on 4 vCPUs (AMD EPYC), summing to 3.9 min.", "Together these used 6.5 vCPU-hours."]}}